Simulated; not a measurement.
{"formula": "Ba3Sr2Ca3", "space_group": "Immm", "property": "Bader charges", "method": {"name": "r²SCAN, with Bader's analysis of the density", "program": "our DFT code", "known_error": "In our tests on over 100 crystals, our DFT code's and VASP's mean charges of an element differed by 0.01 e in the median, and by about 0.3 e at most, in perchlorates, where our DFT code's match a calculation with all the electrons."}, "notes": ["Sites are numbered by element in the order of the structure's list, and are given only where an element's atoms differ by 0.05 e or more.", "A Bader charge is not an oxidation state: in a salt it's usually smaller, and in an alloy it also counts how the atoms share the space.", "Our own script averages the atoms' charges, and gives any maximum of the density on a bond between two like atoms of a non-metal or metalloid to those atoms."], "caution": "Some of these results are doubtful; see the notes after them.", "structure": {"cell": {"a": 4.743, "b": 6.816, "c": 27.261}, "sites": [["Ba", "2a", 0, 0, 0], ["Ba", "4j", 0.5, 0, 0.3752], ["Sr", "4i", 0, 0, 0.2428], ["Ca", "2c", 0.5, 0.5, 0], ["Ca", "4j", 0.5, 0, 0.1235]], "relaxed_in": "r²SCAN", "starting_structure": "a calculated one from the Alexandria database"}, "values": {"mean_charges_e": null}, "ground_state": {"method": "r²SCAN", "program": "our DFT code", "energy_above_hull_meV_per_atom": 19, "magnetic_order": "ferromagnetic", "kind_of_order_is_decided_in_this_method": false}, "notes_on_the_results": {"notes": ["A run for this analysis departs from the ground state's: the energy differs by over 25 meV per atom and a moment differs by 0.35 μB. So one of the two isn't converged, or they are in different states. For that reason its figures, which follow, don't count as the crystal's values.", "Bader charges, in e, as each element's mean: Ba +0.63, Sr +0.31 and Ca −0.84.", "Where an element's atoms differ, their charges by site are: Ca1 −0.60 and Ca2 −0.95.", "The atoms' regions have mean volumes, in Å³, of: Ba 46.4, Sr 48.8 and Ca 68.0.", "The remaining notes are on the crystal's structure and ground state.", "The magnetic order is undecided, since no order with opposed spins was tried. DFT often gives a metal weak moments that the real one lacks, so this one's may not be real."]}, "run_times": {"this_property": ["Our DFT code, r²SCAN single point with Bader charges, 2 runs (8 atoms, 288 k-points, spin-polarised): 1.7 to 2.9 min each on 16 vCPUs (AMD EPYC)."]}}